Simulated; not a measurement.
{"material": "amorphous SiO₂/largely crystalline HfO₂ with an oxide layer of 75% Zr and 25% B", "family": "dipole layers between amorphous silica and largely crystalline hafnia", "design": {"dopant": "B", "codopant": "Zr", "share": 75}, "added_cations_1e14_per_cm2": {"B": 1.81, "Zr": 5.44}, "method": "Learned potentials made this structure. NEP89 quenched the two films, and PET-MAD relaxed them, and then, with every mass set to 25 u, melted the middle of the stack at 5000 K, held it at 3200 K for 4.5 ps, cooled it to 1400 K in 9 ps and then to 100 K, and relaxed it. r²SCAN at 500 eV (PAW, Γ point, dipole correction) then relaxed it for up to 12 steps, towards 0.12 eV/Å. Atoms tagged 0 stayed where the potentials put them, and those tagged 2 moved as one body. The undoped stacks' and crystalline oxides' values were calculated beforehand in the DFT code, with the same PAW files. A threshold shift is the vacuum step of a blank, which is the same stack with a layer of HfO₂, less this stack's.", "check_against_measurements": "This method missed its check: for six elements, differences between mean shifts were 0.32 V off, where 0.25 was allowed and predicting no change gives 0.44. That supports a large change's direction, and not its size. The other quantities are unchecked. No measured shift was compared for B. No measured shift was compared for Zr.", "limits": "There is no silicon channel, gate metal or fixed charge, and the layer was put at the interface by hand. The potentials have no explicit long-range electrostatics. PET-MAD's energies favour large dipoles more than r²SCAN's do, so it probably exaggerates differences between layers. The slab's free faces can set its gap. The melt's height is fixed by an assumed volume for each oxide, which the added thickness mostly repeats.", "note": "This is one small glass. Its step scatters from glass to glass by 0.6 to 1.2 V, depending on the layer, so only the mean of many is a prediction. A state's shares are as the DFT code divides it among the atoms, and another division would give other shares.", "zero_of_the_shifts": "The blank only adds HfO₂ to HfO₂, which should shift nothing, yet its vacuum step lies 0.26 ± 0.05 V from that of the stack with no layer, for an unknown cause. So the zero of these shifts is unsure by about that much, and those from the blank were mostly more negative than the measured ones. This layer's mean shift is negative from the blank and positive from the stack with no layer, so the calculation doesn't show which way it moves a threshold.", "threshold_shift_of_all_cells_V": {"mean": -0.106, "standard_error": 0.074, "cells": 128, "mean_from_the_stack_with_no_layer": 0.158}, "r2SCAN": {"vacuum_step_hafnia_less_silica_eV": -0.085, "slab_gap_eV": 3.592, "highest_filled_state_shares": {"O": 0.96, "Si": 0.0, "Hf": 0.04, "Zr": 0.0, "B": 0.0}, "lowest_empty_state_shares": {"O": 0.36, "Si": 0.01, "Hf": 0.08, "Zr": 0.54, "B": 0.0}, "threshold_shift_V": -0.663, "largest_force_left_eV_per_angstrom": 0.088, "dopants": {"B": {"effective_coordination_number": 2.96, "oxygen_bond_angstrom": 1.37, "share_of_its_oxygens_on_Si": 0.0, "share_of_its_oxygens_on_Hf": 0.83}, "Zr": {"effective_coordination_number": 5.17, "oxygen_bond_angstrom": 2.075, "share_of_its_oxygens_on_Si": 0.41, "share_of_its_oxygens_on_Hf": 0.63}}, "Si_O_Si_bridges": 40, "oxygens_on_one_Si": 15, "O_O_bonds": 0}, "structure_from_the_learned_potentials": {"cell_angstrom": [10.5, 10.5, 29.0], "elements": "O Si Si O Si Si O O O O O O O O Si Si O Si O O Si O Si O O O O O O O O O Si Si Si Si O Si O O O O O O O O O Si Si Si O O Si O Si Si Si O O Si O Si O O O O O O O O Si O O O O Hf O Hf Hf O O Hf O O Hf O O O O O O O O O Hf O O O O Hf Hf O Hf Hf Hf O O Hf O Hf O O Hf Hf Hf O Hf O Hf Hf O Hf O O O O O O O O O O O O Hf O O Hf O O Hf Hf O O O O O Zr O O Zr O O Zr B B Zr O O O Zr O O O Zr O O", "tags": "00111101010010011110101010000111100000111001111110000100010111100000100121211221211121122222111212121221122221222221121211111112212111122221121211111111111111111111111", "positions_angstrom": [[3.792, 8.636, 7.632], [7.759, 6.128, 5.899], [9.807, 1.108, 9.402], [5.884, 0.074, 10.114], [10.402, 8.767, 8.821], [1.55, 10.073, 10.708], [2.529, 9.743, 5.703], [4.294, 5.168, 9.88], [0.84, 8.974, 7.506], [9.575, 7.421, 8.826], [9.82, 1.981, 8.034], [0.315, 0.647, 6.014], [0.999, 8.731, 10.035], [5.934, 2.507, 5.608], [5.158, 8.145, 8.373], [5.643, 2.494, 11.772], [8.427, 4.028, 12.104], [3.145, 1.365, 8.99], [5.396, 4.069, 12.081], [5.305, 6.587, 7.991], [1.2, 4.332, 17.211], [7.894, 6.068, 7.51], [8.406, 7.955, 13.143], [7.062, 10.428, 5.563], [6.766, 5.802, 10.796], [6.581, 5.103, 5.451], [7.075, 1.338, 7.761], [5.059, 8.904, 5.325], [7.426, 7.683, 5.49], [4.908, 8.282, 9.929], [5.269, 10.24, 14.191], [6.091, 2.541, 10.17], [8.268, 5.436, 11.288], [0.003, 4.905, 6.038], [1.467, 10.311, 6.787], [2.9, 5.617, 5.832], [6.392, 8.9, 7.63], [5.436, 4.038, 5.916], [4.668, 6.545, 12.19], [4.209, 9.36, 12.104], [8.91, 1.85, 10.523], [0.161, 3.307, 5.884], [8.515, 2.015, 5.712], [8.799, 6.792, 12.059], [1.506, 10.03, 12.262], [0.769, 0.873, 10.128], [2.842, 2.594, 9.93], [9.368, 2.672, 11.907], [6.058, 1.356, 9.065], [7.073, 1.446, 6.142], [10.377, 5.223, 7.637], [4.625, 1.343, 8.34], [3.629, 8.592, 5.996], [9.035, 5.132, 9.89], [6.535, 8.962, 5.992], [9.963, 1.967, 6.414], [4.356, 5.309, 8.256], [7.312, 4.432, 16.07], [9.2, 5.596, 5.316], [5.247, 5.425, 11.198], [3.153, 10.435, 10.061], [4.618, 9.7, 10.639], [9.405, 10.06, 9.021], [1.372, 5.433, 5.364], [4.016, 4.548, 5.245], [2.956, 5.472, 7.457], [5.168, 4.098, 7.531], [2.117, 0.875, 7.861], [8.608, 7.268, 14.62], [3.246, 7.139, 5.424], [9.157, 5.873, 8.489], [6.729, 1.657, 12.602], [4.276, 7.433, 23.755], [10.466, 5.28, 17.692], [0.778, 10.247, 23.71], [7.117, 0.14, 17.139], [3.171, 7.258, 14.42], [0.778, 3.627, 22.22], [4.278, 8.879, 22.233], [7.957, 6.314, 19.741], [6.03, 5.042, 21.739], [2.834, 5.595, 19.662], [6.11, 6.507, 17.732], [2.456, 10.361, 14.905], [4.277, 3.626, 22.222], [7.078, 1.454, 15.452], [1.703, 0.176, 18.259], [6.03, 10.292, 21.749], [0.777, 4.993, 23.695], [7.775, 10.246, 23.71], [7.78, 4.994, 23.695], [2.528, 5.041, 21.739], [7.504, 3.547, 19.849], [2.207, 4.15, 18.502], [3.787, 0.276, 18.14], [7.775, 2.189, 23.751], [4.539, 1.271, 16.485], [7.775, 7.434, 23.754], [4.234, 1.885, 19.155], [6.026, 6.289, 23.325], [6.018, 2.976, 16.335], [4.275, 2.187, 23.753], [0.778, 8.88, 22.236], [7.256, 0.178, 13.832], [9.695, 6.735, 18.912], [2.528, 2.512, 21.938], [9.528, 7.766, 21.944], [7.777, 8.88, 22.234], [9.526, 10.293, 21.754], [6.3, 5.298, 19.57], [6.026, 7.766, 21.942], [2.527, 10.293, 21.751], [9.527, 6.287, 23.325], [9.526, 1.045, 23.334], [2.527, 6.288, 23.325], [7.143, 2.035, 18.0], [4.712, 7.866, 18.296], [0.777, 2.189, 23.75], [9.476, 8.808, 15.996], [6.027, 1.041, 23.332], [8.993, 9.51, 13.195], [1.675, 8.514, 18.823], [3.574, 9.14, 19.555], [5.714, 9.716, 18.19], [1.14, 6.601, 19.802], [2.947, 6.902, 18.064], [4.696, 6.573, 19.9], [9.526, 2.514, 21.94], [4.281, 10.245, 23.707], [1.959, 1.889, 13.606], [4.278, 4.992, 23.696], [8.689, 7.357, 17.221], [10.378, 8.635, 19.543], [0.759, 8.229, 17.038], [3.555, 5.176, 14.615], [9.528, 5.041, 21.738], [6.025, 2.513, 21.939], [7.776, 3.628, 22.221], [2.528, 7.767, 21.943], [4.343, 4.016, 20.138], [2.158, 8.496, 15.56], [2.527, 1.044, 23.333], [8.915, 10.172, 17.69], [0.777, 7.433, 23.754], [0.456, 8.738, 14.542], [0.712, 2.817, 16.844], [9.31, 2.206, 18.92], [3.872, 1.215, 14.427], [0.367, 3.229, 11.653], [4.202, 1.857, 12.29], [4.926, 8.033, 13.464], [2.738, 4.618, 12.965], [7.511, 9.424, 15.578], [2.292, 3.01, 11.947], [8.021, 2.609, 18.966], [4.549, 3.171, 19.068], [0.495, 0.319, 13.838], [6.851, 8.456, 12.964], [5.549, 6.49, 14.878], [5.234, 3.852, 18.065], [10.49, 1.159, 17.64], [2.137, 4.912, 15.953], [9.433, 1.601, 13.148], [3.57, 9.034, 16.929], [7.229, 6.352, 16.002], [10.216, 0.362, 15.741], [4.574, 3.379, 14.94]]}, "structure_after_r2SCAN": {"cell_angstrom": [10.5, 10.5, 29.0], "elements": "O Si Si O Si Si O O O O O O O O Si Si O Si O O Si O Si O O O O O O O O O Si Si Si Si O Si O O O O O O O O O Si Si Si O O Si O Si Si Si O O Si O Si O O O O O O O O Si O O O O Hf O Hf Hf O O Hf O O Hf O O O O O O O O O Hf O O O O Hf Hf O Hf Hf Hf O O Hf O Hf O O Hf Hf Hf O Hf O Hf Hf O Hf O O O O O O O O O O O O Hf O O Hf O O Hf Hf O O O O O Zr O O Zr O O Zr B B Zr O O O Zr O O O Zr O O", "tags": "00111101010010011110101010000111100000111001111110000100010111100000100121211221211121122222111212121221122221222221121211111112212111122221121211111111111111111111111", "positions_angstrom": [[3.792, 8.636, 7.632], [7.759, 6.128, 5.899], [9.829, 1.105, 9.404], [5.911, 0.087, 10.099], [10.402, 8.765, 8.823], [1.585, 10.056, 10.688], [2.529, 9.743, 5.703], [4.333, 5.185, 9.887], [0.84, 8.974, 7.506], [9.566, 7.424, 8.82], [9.82, 1.981, 8.034], [0.315, 0.647, 6.014], [0.997, 8.72, 10.035], [5.934, 2.507, 5.608], [5.158, 8.145, 8.373], [5.719, 2.517, 11.744], [8.492, 4.028, 12.112], [3.149, 1.352, 8.991], [5.469, 4.087, 12.066], [5.305, 6.587, 7.991], [1.327, 4.391, 17.125], [7.894, 6.068, 7.51], [8.569, 7.972, 13.103], [7.062, 10.428, 5.563], [6.834, 5.807, 10.786], [6.581, 5.103, 5.451], [7.075, 1.338, 7.761], [5.059, 8.904, 5.325], [7.426, 7.683, 5.49], [4.932, 8.291, 9.929], [5.463, 10.258, 14.149], [6.128, 2.568, 10.134], [8.333, 5.428, 11.283], [0.003, 4.905, 6.038], [1.467, 10.311, 6.787], [2.9, 5.617, 5.832], [6.392, 8.9, 7.63], [5.436, 4.038, 5.916], [4.774, 6.574, 12.207], [4.29, 9.387, 12.115], [8.956, 1.854, 10.533], [0.161, 3.307, 5.884], [8.515, 2.015, 5.712], [8.906, 6.77, 12.036], [1.616, 10.026, 12.235], [0.796, 0.85, 10.111], [2.856, 2.587, 9.924], [9.424, 2.663, 11.92], [6.062, 1.368, 9.056], [7.073, 1.446, 6.142], [10.377, 5.223, 7.637], [4.625, 1.343, 8.34], [3.629, 8.592, 5.996], [9.076, 5.11, 9.877], [6.535, 8.962, 5.992], [9.963, 1.967, 6.414], [4.356, 5.309, 8.256], [7.49, 4.461, 15.955], [9.2, 5.596, 5.316], [5.307, 5.451, 11.197], [3.182, 10.416, 10.04], [4.659, 9.71, 10.642], [9.411, 10.062, 9.019], [1.372, 5.433, 5.364], [4.016, 4.548, 5.245], [2.956, 5.472, 7.457], [5.168, 4.098, 7.531], [2.117, 0.875, 7.861], [8.783, 7.313, 14.588], [3.246, 7.139, 5.424], [9.157, 5.873, 8.489], [6.829, 1.691, 12.546], [4.382, 7.422, 23.628], [10.598, 5.331, 17.632], [0.885, 10.236, 23.583], [7.337, 0.206, 17.081], [3.345, 7.288, 14.416], [0.884, 3.616, 22.093], [4.385, 8.868, 22.106], [8.102, 6.362, 19.683], [6.136, 5.031, 21.612], [2.995, 5.616, 19.571], [6.298, 6.537, 17.66], [2.635, 10.336, 14.829], [4.383, 3.615, 22.096], [7.232, 1.496, 15.371], [1.934, 0.225, 18.22], [6.136, 10.281, 21.622], [0.883, 4.982, 23.568], [7.882, 10.236, 23.583], [7.886, 4.983, 23.568], [2.634, 5.03, 21.612], [7.666, 3.582, 19.75], [2.377, 4.207, 18.372], [4.008, 0.307, 18.089], [7.881, 2.178, 23.624], [4.679, 1.318, 16.391], [7.881, 7.423, 23.627], [4.539, 1.899, 19.065], [6.133, 6.278, 23.198], [6.184, 3.03, 16.231], [4.382, 2.176, 23.626], [0.884, 8.87, 22.109], [7.457, 0.224, 13.766], [9.871, 6.78, 18.913], [2.634, 2.501, 21.811], [9.634, 7.755, 21.817], [7.884, 8.869, 22.107], [9.632, 10.282, 21.627], [6.463, 5.332, 19.495], [6.133, 7.755, 21.816], [2.633, 10.282, 21.624], [9.633, 6.276, 23.198], [9.632, 1.034, 23.208], [2.633, 6.278, 23.198], [7.379, 2.102, 17.878], [4.905, 7.902, 18.222], [0.884, 2.178, 23.623], [9.669, 8.836, 16.008], [6.133, 1.03, 23.205], [9.181, 9.51, 13.093], [1.883, 8.574, 18.836], [3.824, 9.169, 19.507], [5.931, 9.753, 18.086], [1.301, 6.604, 19.707], [3.116, 6.98, 17.994], [4.851, 6.59, 19.797], [9.633, 2.503, 21.813], [4.388, 10.234, 23.58], [2.067, 1.899, 13.599], [4.385, 4.982, 23.569], [8.871, 7.406, 17.21], [10.615, 8.693, 19.599], [0.938, 8.311, 17.06], [3.671, 5.21, 14.534], [9.634, 5.03, 21.611], [6.132, 2.502, 21.812], [7.882, 3.617, 22.094], [2.634, 7.756, 21.816], [4.475, 4.036, 20.015], [2.332, 8.508, 15.565], [2.634, 1.033, 23.206], [9.118, 10.218, 17.671], [0.884, 7.422, 23.627], [0.623, 8.758, 14.55], [0.846, 2.872, 16.766], [9.514, 2.273, 18.865], [4.022, 1.206, 14.386], [0.424, 3.208, 11.667], [4.29, 1.867, 12.249], [5.094, 8.089, 13.478], [2.822, 4.648, 12.904], [7.756, 9.511, 15.511], [2.357, 3.017, 11.945], [8.22, 2.667, 18.874], [4.771, 3.201, 18.969], [0.634, 0.32, 13.824], [7.016, 8.477, 12.928], [5.754, 6.571, 14.841], [5.439, 3.896, 17.968], [10.704, 1.208, 17.617], [2.234, 4.986, 15.852], [9.482, 1.582, 13.154], [3.783, 9.089, 16.859], [7.425, 6.379, 15.963], [10.433, 0.406, 15.727], [4.716, 3.444, 14.867]]}, "run_times": ["melt and quench of 2 cells with the learned potential PET-MAD, 64 runs (167 atoms): 2,121 to 6,222 s each on 4 vCPUs (AMD EPYC, Intel Xeon).", "r²SCAN relaxation, 128 runs (167 atoms): 126 to 1,137 s each on 16 vCPUs (AMD EPYC, Intel Xeon).", "HSE06 single point, 4 runs (167 atoms): 639 to 1,405 s each on 16 vCPUs (AMD EPYC, Intel Xeon)."]}